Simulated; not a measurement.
{"formula": "Ca2Au2Ge", "space_group": "C2/c", "property": "relaxed structure and formation energy", "method": {"name": "r²SCAN", "program": "dft", "known_error": "On alloys and other crystals with few anions or none in our tests, it missed measured formation enthalpies by 0.05 eV per atom and volumes by 1.5% on average."}, "notes": ["A learned potential took the relaxation's first steps, and DFT finished it. No distortion of lower symmetry was looked for, except any that an order of spins or orbitals brings, so the crystal may be unstable against one.", "The values with spin–orbit coupling rest on a further run, with no atom moved. All the others leave it out.", "The hull is built from a list of measured and predicted phases of these elements, in the same method. Most of those were relaxed by a learned potential and then loosely by DFT, which in a few left the potential's cell as it was.", "In our tests the cohesive energies of 22 transition metals missed by 0.4 eV per atom on average, and a compound carries its elements' errors in proportion.", "The states at the Fermi level are averaged over about 0.1 eV.", "The formation energy is relative to fcc Ca, fcc Au and diamond Ge."], "structure": {"cell": {"a": 10.039, "b": 5.78, "c": 8.06, "beta": 106.91}, "sites": [["Ca", "8f", 0.154, 0.131, 0.1508], ["Au", "8f", 0.1294, 0.3786, 0.484], ["Ge", "4e", 0, 0.6958, 0.25]], "relaxed_in": "r²SCAN", "before_relaxation": {"source": "a calculated one from the Alexandria database", "space_group": "C2/c", "cell": {"a": 10.176, "b": 5.832, "c": 8.108, "beta": 106.77}, "sites": [["Ca", "8f", 0.1536, 0.1299, 0.1505], ["Au", "8f", 0.1287, 0.3776, 0.4833], ["Ge", "4e", 0, 0.6974, 0.25]]}}, "values": {"formation_energy_eV_per_atom": -0.737, "energy_above_hull_meV_per_atom": 77, "cohesive_energy_eV_per_atom": 3.72, "band_gap_eV": 0.0, "states_at_fermi_level_per_eV_per_atom": 0.27, "unenhanced_sommerfeld_coefficient_mJ_per_K2_per_mol_of_atoms": 0.64, "density_g_per_cm3": 8.11, "volume_Å3_per_atom": 22.38, "magnetic_order": "none", "formation_energy_with_spin_orbit_eV_per_atom": -0.746, "band_gap_with_spin_orbit_eV": 0.0, "states_at_fermi_level_with_spin_orbit_per_eV_per_atom": 0.28, "dimensions_of_bonding": 3, "is_polar": false, "nearest_neighbours_Å": {"Au–Ge": 2.68, "Ca–Au": 3.07}, "neighbours": {"Ca": "6 Au at 3.07 to 3.22 Å, 3 Ge (1 at 3.17, 1 at 3.31 and 1 at 3.35 Å) and 5 Ca at 3.58 to 3.87 Å [1 more Ge at 3.80 Å]", "Au": "2 Ge at 2.68 and 2.84 Å, 2 Au at 2.79 and 3.03 Å and 6 Ca at 3.07 to 3.22 Å", "Ge": "4 Au (2 at 2.68 and 2 at 2.84 Å) and 6 Ca (2 at 3.17, 2 at 3.31 and 2 at 3.35 Å) [2 more Ca at 3.80 Å]"}, "lowest_mixture_of_other_formulas": [{"formula": "CaAuGe", "space_group": "Pnma", "share_of_atoms": 0.6, "formation_energy_eV_per_atom": -0.788, "structure_is_from": "the Materials Project"}, {"formula": "CaAu", "space_group": "P2_1/m", "share_of_atoms": 0.4, "formation_energy_eV_per_atom": -0.853, "structure_is_by_analogy": true}], "energy_above_that_mixture_meV_per_atom": 77}, "notes_on_the_results": {"notes": ["Another structure of this formula, one built by analogy with a form of Ca₂Au₂Pb, in space group P4/mbm, lies 99 meV per atom above the crystal.", "No lower state came from starting with parallel spins.", "Its electrons could fill whole bands, but these overlap the next by at least 0.82 eV."]}, "run_times": {"relaxation_and_ground_state": ["The learned potential PET-MAD, first guess at the structure, which DFT may not use (10 atoms): 19 s on 4 vCPUs (AMD EPYC).", "r²SCAN single point, 2 runs (10 atoms): 12 s (144 k-points, light settings) and 16 s (48 k-points, spin-polarised) on 4 vCPUs (AMD EPYC).", "r²SCAN single point, 3 runs (10 atoms): from 15 s (400 k-points) to 36 s (144 k-points, spin-polarised, light settings) on 16 vCPUs (Intel Xeon), summing to 67 s.", "r²SCAN relaxation (10 atoms, 192 k-points, 7 steps): 81 s on 16 vCPUs (AMD EPYC).", "r²SCAN single point with band energies (10 atoms, 200 k-points, bands at 297 k-points): 28 s on 16 vCPUs (Intel Xeon).", "r²SCAN single point with density of states (10 atoms, 90 k-points, 720-point k-mesh for the density of states): 18 s on 16 vCPUs (AMD EPYC).", "r²SCAN+SOC single point with density of states (10 atoms, 90 k-points, 720-point k-mesh for the density of states): 3.5 min on 16 vCPUs (Intel Xeon).", "Together these used 1.8 vCPU-hours."]}}